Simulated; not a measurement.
{"formula": "Sc3PbC", "space_group": "Pm-3m", "property": "optical response and colour of a metal", "method": {"name": "r²SCAN", "program": "dft", "known_error": "In our tests on 21 metals, its reflectance near 633 nm missed the measured one by 4 percentage points in the median, but by 19 to 28 in copper, TiN and AuAl₂, and in an earlier test by 38 in VN."}, "notes": ["The spectrum is that of independent particles, without local fields or spin–orbit coupling. The free electrons' damping isn't calculated, but taken as 0.1 eV. The transitions between bands are smeared by 0.1 eV, and their lifetimes, which would smooth peaks and dips, are left out.", "A reflectance is a flat surface's at normal incidence, and the colour is that of its mirror reflection in daylight. They and ε are means over polarisations. The film is free-standing and has that mean ε, and the sunlight is AM1.5G. The sphere is far smaller than the wavelength, and a value for a range is a mean over photon energy. The dip is the lowest clear local minimum from 390 to 750 nm, and its place is only rough.", "The lowest plasmon is taken as the first energy at which ε₁ rises through zero with an ε₂ under 2, or under 5 if that zero is sharp. The strongest peak of energy loss can lie far higher."], "values": {"unscreened_plasma_energy_of_free_electrons_eV": 2.92, "lowest_plasmon_eV": 0.61, "interband_onset_eV": 0.78, "width_of_clear_window_above_plasmon_eV": 0.17, "reflectance_percent": {"450 nm": 41, "550 nm": 45, "633 nm": 48, "650 nm": 48}, "permittivity_at_633_nm": {"ε1": 9.3, "ε2": 19}, "dip_in_reflectance": {"wavelength_nm": 440, "reflectance_percent": 41}, "interband_ε2": {"0.5 eV": 0.0, "0.75 eV": 0.66, "1 eV": 6.5, "1.25 eV": 15, "1.5 eV": 21, "2 eV": 19, "3 eV": 15, "5 eV": 8.1}, "colour_CIELAB": {"L*": 73, "a*": 1, "b*": 5, "C*": 5}, "sunlight_absorbed_by_an_opaque_piece_percent": 55, "daylight_through_a_10_nm_film_percent": 27, "absorption_of_a_small_sphere_in_water_um2_per_um3": {"400 to 700 nm": 12, "700 to 1350 nm": 3.2}, "mean_interband_ε2_from_800_to_2500_nm": 8.5}, "structure": {"cell": {"a": 4.546}, "sites": [["Sc", "3c", 0, 0.5, 0.5], ["Pb", "1a", 0, 0, 0], ["C", "1b", 0.5, 0.5, 0.5]], "relaxed_in": "r²SCAN", "starting_structure": "a calculated one from the Materials Project"}, "ground_state": {"method": "r²SCAN", "program": "dft", "energy_above_hull_meV_per_atom": 0, "magnetic_order": "none"}, "notes_on_the_results": {"notes": ["With the transitions between bands, the lowest plasmon lies at 0.61 eV, where the mean ε₁ rises through zero and ε₂, with the free electrons' part, is 3.7. With such a loss a zero counts only if its width is under a fifth of its energy, and this one's width is 0.09 eV, which depends on the assumed damping.", "Up to 8 eV, the mean ε₂ of the transitions between bands has local peaks of 22 at 1.6 eV, 17 at 3.2 eV, 18 at 4.0 eV and 6.2 at 6.4 eV. It first reaches 1 at 0.78 eV. It stays under 1 from the plasmon up to 0.78 eV, which is a clear window of 0.17 eV.", "Between 0.5 and 5 eV, a small sphere of it in water absorbs with its most prominent peak at 4.96 eV, where its cross-section for each volume is 67 μm² per μm³ and ε is −3.2 + 8.0i. The sphere's plasmon needs ε₁ near −3.5 and a small ε₂."]}, "run_times": {"this_property": ["r²SCAN single point with independent-particle optics (5 atoms, 686 k-points, 43 empty bands): 81 s on 4 vCPUs (AMD EPYC)."]}}